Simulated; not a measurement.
{"material": "amorphous SiO₂/largely crystalline HfO₂ with an oxide layer of 50% Sc and 50% Sr", "family": "dipole layers between amorphous silica and largely crystalline hafnia", "design": {"dopant": "Sr", "codopant": "Sc", "share": 50}, "added_cations_1e14_per_cm2": {"Sc": 3.63, "Sr": 3.63}, "method": "Learned potentials made this structure. NEP89 quenched the two films, and PET-MAD relaxed them, and then, with every mass set to 25 u, melted the middle of the stack at 5000 K, held it at 3200 K for 4.5 ps, cooled it to 1400 K in 9 ps and then to 100 K, and relaxed it. r²SCAN at 500 eV (PAW, Γ point, dipole correction) then relaxed it for up to 12 steps, towards 0.12 eV/Å. Atoms tagged 0 stayed where the potentials put them, and those tagged 2 moved as one body. The undoped stacks' and crystalline oxides' values were calculated beforehand in the DFT code, with the same PAW files. A threshold shift is the vacuum step of a blank, which is the same stack with a layer of HfO₂, less this stack's.", "check_against_measurements": "This method missed its check: for six elements, differences between mean shifts were 0.32 V off, where 0.25 was allowed and predicting no change gives 0.44. That supports a large change's direction, and not its size. The other quantities are unchecked. Measured with Sc alone, in other stacks: −0.05 V for a whole film of its oxide, with fixed charge taken out (Adachi et al., ECS Transactions 11(4), 157, 2007). Measured with Sr alone, in other stacks: the most negative of five caps of unknown dose (Kirsch et al., Applied Physics Letters, 2008), whose shifts were 0.25 to 0.6 V in size (Sivasubramani et al., VLSI Symposium 2007).", "limits": "There is no silicon channel, gate metal or fixed charge, and the layer was put at the interface by hand. The potentials have no explicit long-range electrostatics. PET-MAD's energies favour large dipoles more than r²SCAN's do, so it probably exaggerates differences between layers. The slab's free faces can set its gap. The melt's height is fixed by an assumed volume for each oxide, which the added thickness mostly repeats.", "note": "This is one small glass. Its step scatters from glass to glass by 0.6 to 1.2 V, depending on the layer, so only the mean of many is a prediction. A state's shares are as the DFT code divides it among the atoms, and another division would give other shares.", "zero_of_the_shifts": "The blank only adds HfO₂ to HfO₂, which should shift nothing, yet its vacuum step lies 0.26 ± 0.05 V from that of the stack with no layer, for an unknown cause. So the zero of these shifts is unsure by about that much, and those from the blank were mostly more negative than the measured ones.", "threshold_shift_of_all_cells_V": {"mean": -0.715, "standard_error": 0.079, "cells": 128, "mean_from_the_stack_with_no_layer": -0.45}, "r2SCAN": {"vacuum_step_hafnia_less_silica_eV": -1.188, "slab_gap_eV": 4.173, "highest_filled_state_shares": {"O": 0.94, "Si": 0.04, "Hf": 0.0, "Sr": 0.02, "Sc": 0.0}, "lowest_empty_state_shares": {"O": 0.35, "Si": 0.01, "Hf": 0.42, "Sr": 0.0, "Sc": 0.22}, "threshold_shift_V": 0.212, "largest_force_left_eV_per_angstrom": 0.092, "dopants": {"Sc": {"effective_coordination_number": 4.55, "oxygen_bond_angstrom": 2.082, "share_of_its_oxygens_on_Si": 0.39, "share_of_its_oxygens_on_Hf": 0.67}, "Sr": {"effective_coordination_number": 5.88, "oxygen_bond_angstrom": 2.587, "share_of_its_oxygens_on_Si": 0.42, "share_of_its_oxygens_on_Hf": 0.75}}, "Si_O_Si_bridges": 38, "oxygens_on_one_Si": 20, "O_O_bonds": 0}, "structure_from_the_learned_potentials": {"cell_angstrom": [10.5, 10.5, 29.0], "elements": "O O O O O O Si O Si Si Si O O O O O Si Si Si O O O O O O Si Si Si O O O Si O O O O Si O O O O Si O O O O Si Si O O Si Si O O Si O O O O O Si Si Si Si O O O Si O O O Si O O Hf O O Hf O Hf O O O Hf O Hf O O O O Hf O Hf Hf Hf Hf O O O O O O Hf O O O Hf O Hf O O O O Hf O O Hf Hf O O O Hf O O Hf O Hf O O O Hf Hf O O O Hf Hf O O O O Hf O O Sr O O O Sc O O Sc Sr Sc O Sc O O Sr O Sr O", "tags": "101110011011010001010010011000100001011110010000100011110011111001010101211122122221221112212111211211222111121122221212211221122111221221112221111111111111111111", "positions_angstrom": [[7.696, 2.425, 9.957], [5.072, 6.774, 6.482], [3.92, 6.98, 10.347], [8.294, 3.725, 12.034], [9.71, 5.772, 12.538], [7.881, 7.636, 6.145], [1.552, 8.604, 6.488], [6.328, 8.576, 10.842], [3.131, 5.727, 9.699], [4.148, 9.952, 6.32], [7.878, 0.041, 13.034], [7.134, 5.724, 15.846], [2.979, 3.093, 6.39], [3.644, 2.199, 12.268], [3.766, 5.393, 8.212], [9.77, 1.144, 8.577], [4.413, 2.364, 6.621], [2.962, 8.122, 16.907], [8.202, 1.289, 8.981], [4.035, 4.67, 13.098], [1.189, 4.68, 7.971], [5.832, 3.13, 6.313], [1.198, 1.287, 11.947], [2.469, 7.542, 7.352], [9.342, 5.638, 5.424], [10.121, 6.104, 14.086], [2.72, 0.946, 11.759], [9.357, 4.074, 5.871], [6.7, 7.83, 8.337], [0.802, 9.751, 7.351], [1.552, 6.28, 9.734], [0.252, 5.694, 8.832], [4.373, 0.968, 5.773], [9.897, 6.681, 7.832], [2.63, 5.498, 5.889], [7.374, 5.928, 11.054], [3.447, 0.871, 8.774], [7.077, 1.285, 12.291], [0.493, 9.843, 9.93], [3.402, 4.344, 10.557], [6.173, 6.601, 13.53], [7.42, 2.819, 6.593], [1.883, 1.278, 8.591], [3.664, 7.4, 12.788], [0.444, 3.66, 5.783], [4.423, 2.023, 8.209], [1.805, 4.212, 6.515], [0.62, 0.262, 8.59], [6.908, 9.382, 13.626], [3.784, 10.035, 7.913], [9.432, 7.019, 6.292], [6.34, 7.835, 6.759], [3.026, 10.093, 12.658], [9.723, 5.097, 9.969], [7.366, 8.712, 9.632], [9.204, 7.415, 14.515], [8.34, 2.939, 5.185], [7.462, 1.465, 7.526], [1.262, 6.193, 14.21], [3.493, 0.484, 10.346], [4.136, 3.67, 11.844], [8.777, 5.204, 11.331], [0.161, 4.095, 19.348], [3.541, 6.37, 6.937], [8.438, 3.956, 7.269], [7.622, 10.316, 9.389], [2.795, 9.296, 5.615], [7.192, 2.683, 11.454], [5.598, 9.187, 6.195], [9.124, 10.041, 12.075], [0.24, 7.899, 5.748], [10.008, 9.086, 11.018], [7.881, 3.093, 21.797], [4.768, 3.048, 18.252], [2.717, 6.65, 19.729], [1.351, 5.186, 19.555], [7.88, 10.094, 21.798], [4.042, 1.339, 22.294], [3.71, 9.445, 17.681], [1.377, 6.588, 23.389], [7.925, 1.341, 23.754], [10.409, 6.59, 21.995], [10.408, 3.09, 21.997], [1.086, 1.856, 17.458], [2.672, 4.839, 23.765], [1.377, 3.088, 23.39], [3.943, 4.949, 20.171], [6.036, 7.9, 16.447], [3.906, 8.362, 20.198], [7.924, 4.84, 23.752], [6.632, 3.087, 23.384], [9.235, 8.383, 20.093], [9.294, 4.839, 22.282], [3.06, 3.234, 19.545], [8.277, 1.02, 16.341], [8.136, 10.152, 19.698], [0.231, 1.338, 23.81], [2.347, 3.49, 17.656], [0.981, 2.675, 19.585], [5.485, 1.338, 23.815], [4.306, 5.028, 15.801], [6.471, 0.024, 16.334], [1.378, 10.087, 23.39], [0.23, 4.84, 23.811], [2.631, 6.592, 21.808], [7.004, 5.306, 18.455], [8.7, 4.841, 16.858], [10.268, 1.31, 16.137], [3.987, 3.026, 16.436], [10.407, 10.088, 21.999], [7.85, 2.919, 16.798], [3.569, 1.29, 20.077], [5.155, 10.088, 22.002], [6.631, 6.587, 23.383], [2.672, 1.342, 23.766], [5.484, 8.337, 23.815], [7.212, 7.615, 14.768], [9.295, 1.339, 22.282], [3.559, 6.864, 17.832], [2.63, 3.093, 21.807], [7.882, 6.592, 21.797], [8.102, 6.677, 19.519], [9.638, 4.931, 15.125], [2.672, 8.341, 23.764], [4.044, 8.338, 22.292], [6.816, 8.168, 19.062], [5.787, 9.434, 17.823], [5.484, 4.838, 23.815], [7.924, 8.34, 23.752], [8.896, 8.248, 10.148], [3.238, 6.216, 14.273], [2.684, 9.955, 19.675], [0.23, 8.337, 23.812], [5.156, 3.088, 22.002], [0.644, 8.387, 11.933], [6.632, 10.087, 23.384], [9.295, 8.338, 22.282], [10.176, 3.774, 17.823], [8.946, 1.329, 20.159], [1.197, 0.119, 18.499], [5.156, 6.587, 22.0], [4.042, 4.838, 22.294], [2.63, 10.094, 21.808], [9.319, 4.753, 20.096], [0.553, 0.174, 13.94], [5.214, 2.326, 15.092], [8.875, 10.026, 17.762], [3.52, 7.917, 15.41], [2.626, 8.366, 11.516], [6.409, 0.387, 19.073], [8.578, 0.706, 14.34], [5.702, 6.914, 11.573], [6.404, 4.144, 14.166], [5.556, 6.037, 17.138], [9.302, 6.675, 17.912], [10.482, 8.607, 18.174], [1.441, 8.222, 19.54], [2.621, 1.49, 16.125], [4.658, 0.097, 14.538], [1.371, 8.273, 16.824], [6.939, 2.908, 19.45], [5.759, 3.451, 11.566]]}, "structure_after_r2SCAN": {"cell_angstrom": [10.5, 10.5, 29.0], "elements": "O O O O O O Si O Si Si Si O O O O O Si Si Si O O O O O O Si Si Si O O O Si O O O O Si O O O O Si O O O O Si Si O O Si Si O O Si O O O O O Si Si Si Si O O O Si O O O Si O O Hf O O Hf O Hf O O O Hf O Hf O O O O Hf O Hf Hf Hf Hf O O O O O O Hf O O O Hf O Hf O O O O Hf O O Hf Hf O O O Hf O O Hf O Hf O O O Hf Hf O O O Hf Hf O O O O Hf O O Sr O O O Sc O O Sc Sr Sc O Sc O O Sr O Sr O", "tags": "101110011011010001010010011000100001011110010000100011110011111001010101211122122221221112212111211211222111121122221212211221122111221221112221111111111111111111", "positions_angstrom": [[7.777, 2.474, 9.924], [5.072, 6.774, 6.482], [3.906, 7.058, 10.295], [8.443, 3.764, 12.016], [9.949, 5.835, 12.471], [7.881, 7.636, 6.145], [1.552, 8.604, 6.488], [6.348, 8.602, 10.824], [3.134, 5.778, 9.691], [4.148, 9.952, 6.32], [8.114, 0.197, 13.015], [7.498, 5.892, 15.74], [2.979, 3.093, 6.39], [3.76, 2.356, 12.276], [3.766, 5.393, 8.212], [9.77, 1.144, 8.577], [4.413, 2.364, 6.621], [3.466, 8.485, 16.724], [8.202, 1.289, 8.981], [4.328, 4.948, 12.928], [1.189, 4.68, 7.971], [5.832, 3.13, 6.313], [1.302, 1.446, 11.855], [2.469, 7.542, 7.352], [9.342, 5.638, 5.424], [10.447, 6.336, 13.954], [2.825, 1.105, 11.757], [9.357, 4.074, 5.871], [6.7, 7.83, 8.337], [0.802, 9.751, 7.351], [1.544, 6.279, 9.717], [0.252, 5.694, 8.832], [4.373, 0.968, 5.773], [9.897, 6.681, 7.832], [2.63, 5.498, 5.889], [7.466, 5.996, 11.294], [3.447, 0.871, 8.774], [7.221, 1.373, 12.281], [0.583, 9.834, 9.913], [3.445, 4.4, 10.539], [6.196, 6.899, 13.626], [7.42, 2.819, 6.593], [1.883, 1.278, 8.591], [3.889, 7.683, 12.657], [0.444, 3.66, 5.783], [4.423, 2.023, 8.209], [1.805, 4.212, 6.515], [0.62, 0.262, 8.59], [7.154, 9.552, 13.616], [3.784, 10.035, 7.913], [9.432, 7.019, 6.292], [6.34, 7.835, 6.759], [3.106, 10.282, 12.696], [9.702, 5.121, 9.942], [7.394, 8.725, 9.628], [9.453, 7.608, 14.347], [8.34, 2.939, 5.185], [7.462, 1.465, 7.526], [1.594, 6.495, 14.056], [3.556, 0.532, 10.354], [4.288, 3.805, 11.792], [8.898, 5.271, 11.37], [0.748, 4.481, 19.156], [3.541, 6.37, 6.937], [8.438, 3.956, 7.269], [7.611, 10.331, 9.386], [2.795, 9.296, 5.615], [7.317, 2.75, 11.424], [5.598, 9.187, 6.195], [9.278, 10.152, 12.003], [0.24, 7.899, 5.748], [10.09, 9.11, 11.007], [8.53, 3.538, 21.59], [5.322, 3.682, 17.975], [3.292, 7.071, 19.552], [1.99, 5.53, 19.354], [8.529, 10.539, 21.591], [4.691, 1.784, 22.088], [4.2, 9.809, 17.48], [2.025, 7.033, 23.183], [8.573, 1.786, 23.548], [11.057, 7.035, 21.789], [11.056, 3.535, 21.791], [1.542, 2.208, 17.269], [3.32, 5.284, 23.559], [2.026, 3.533, 23.183], [4.561, 5.396, 19.958], [6.486, 8.056, 16.528], [4.532, 8.812, 19.958], [8.573, 5.286, 23.546], [7.28, 3.533, 23.177], [9.869, 8.803, 19.898], [9.943, 5.284, 22.075], [3.606, 3.689, 19.331], [8.69, 1.324, 16.246], [8.708, 10.556, 19.506], [0.879, 1.784, 23.603], [2.844, 3.812, 17.453], [1.542, 3.056, 19.41], [6.133, 1.783, 23.608], [4.663, 5.305, 15.612], [6.939, 0.196, 16.208], [2.026, 10.533, 23.183], [0.879, 5.285, 23.605], [3.279, 7.037, 21.601], [7.563, 5.683, 18.377], [9.148, 5.153, 16.769], [10.672, 1.667, 15.978], [4.438, 3.338, 16.215], [11.056, 10.533, 21.792], [8.329, 3.212, 16.796], [4.164, 1.736, 19.816], [5.804, 10.534, 21.796], [7.28, 7.032, 23.176], [3.32, 1.787, 23.56], [6.132, 8.782, 23.608], [7.462, 7.823, 14.746], [9.943, 1.784, 22.076], [4.035, 7.207, 17.636], [3.278, 3.538, 21.6], [8.53, 7.037, 21.59], [8.676, 7.095, 19.358], [10.052, 5.179, 15.035], [3.321, 8.786, 23.557], [4.692, 8.783, 22.086], [7.429, 8.621, 19.035], [6.275, 9.708, 17.759], [6.133, 5.283, 23.608], [8.572, 8.785, 23.545], [8.938, 8.294, 10.149], [3.599, 6.525, 14.179], [3.242, 10.389, 19.467], [0.878, 8.782, 23.605], [5.804, 3.533, 21.796], [0.751, 8.423, 11.904], [7.28, 10.532, 23.178], [9.944, 8.783, 22.075], [10.717, 4.151, 17.652], [9.531, 1.741, 19.944], [1.713, 0.497, 18.328], [5.804, 7.033, 21.794], [4.691, 5.283, 22.087], [3.278, 10.54, 21.601], [9.959, 5.199, 19.914], [0.813, 0.338, 13.916], [5.69, 2.592, 14.919], [9.431, 10.363, 17.577], [4.011, 8.258, 15.229], [2.719, 8.572, 11.435], [6.993, 0.791, 18.842], [8.89, 0.902, 14.25], [5.699, 6.993, 11.624], [6.752, 4.472, 13.952], [5.957, 6.129, 17.1], [9.817, 7.056, 17.722], [11.022, 8.984, 18.017], [2.038, 8.632, 19.365], [3.068, 1.793, 15.946], [4.953, 0.359, 14.418], [1.877, 8.645, 16.629], [7.452, 3.269, 19.308], [5.883, 3.506, 11.467]]}, "run_times": ["melt and quench of 2 cells with the learned potential PET-MAD, 64 runs (162 atoms): 1,805 to 4,701 s each on 4 vCPUs (AMD EPYC, Intel Xeon).", "r²SCAN relaxation, 128 runs (162 atoms): 118 to 1,779 s each on 16 vCPUs (AMD EPYC, Intel Xeon).", "HSE06 single point, 4 runs (162 atoms): 430 to 992 s each on 16 vCPUs (AMD EPYC, Intel Xeon)."]}